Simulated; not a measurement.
{"formula": "CaBi2O4", "space_group": "C2/m", "property": "quasiparticle band gap", "method": {"name": "G₀W₀ from r²SCAN, without phonons or spin–orbit coupling, but for the values that name the coupling", "program": "dft", "known_error": "In our tests on nine simple compounds of Tl, Pb or Bi, G₀W₀ from r²SCAN was 0.3 eV too wide on average with spin–orbit coupling."}, "notes": ["For the gap with spin–orbit coupling, each band edge is moved as the coupling moves it in r²SCAN.", "Excitons absorb light below this gap: by some tens of meV in a covalent semiconductor, by up to several tenths of an eV in an oxide, and by 1 to 4 eV where molecular ions or separate groups, such as NO₂⁻ or VO₄³⁻, hold them.", "The DFT code gives the quasiparticle levels, and our own scripts extrapolate them in plane waves and k-points and interpolate them onto a denser mesh of k-points.", "Coordinates of k are in the reciprocal axes of the conventional cell."], "structure": {"cell": {"a": 11.121, "b": 3.51, "c": 6.598, "beta": 113.29}, "sites": [["Ca", "2a", 0, 0, 0], ["Bi", "4i", 0.2093, 0, 0.726], ["O", "4i", 0.1849, 0, 0.3251], ["O", "4i", 0.3677, 0, 0.0448]], "relaxed_in": "r²SCAN+rVV10", "starting_structure": "a calculated one from the Materials Project"}, "values": {"band_gap_eV": 3.23, "gap_type": "indirect", "valence_top_at": "Γ", "conduction_bottom_at": "zone-boundary point k = (1, 0, 0)", "least_direct_gap_eV": 3.55, "least_direct_gap_at": "zone-boundary point k = (1, 0, 0)", "numerical_error_eV": 0.09, "quasiparticle_weight_at_valence_top": 0.77, "quasiparticle_weight_at_conduction_bottom": 0.83, "gap_between_the_same_states_in_r²SCAN_eV": 2.21, "gap_between_the_same_states_with_bare_exchange_eV": 9.0, "band_gap_with_spin_orbit_eV": 3.17, "least_direct_gap_with_spin_orbit_eV": 3.49}, "ground_state": {"method": "r²SCAN+rVV10", "program": "dft", "energy_above_hull_meV_per_atom": 24, "band_gap_eV": 2.13, "band_gap_with_spin_orbit_eV": 2.08, "magnetic_order": "none"}, "notes_on_the_results": {"notes": ["G₀W₀ starts from r²SCAN without rVV10, whose gap on this structure is 2.20 eV.", "On 72 k-points, with the screening and the empty bands cut off at 100 eV, G₀W₀'s gap is an unconverged 2.86 eV. Extrapolating the mesh, from 32 and 72 points, changes that by 0.00 eV. Extrapolating the basis, by runs with harder PAW files and cutoffs of up to 260 eV on a coarser mesh, and by a remainder that is fitted to higher cutoffs in small cells, changes it by +0.37 eV. The numerical error is about ±0.09 eV, mostly from the basis.", "The remaining notes are on the crystal's structure and ground state.", "The crystal's relaxation began in space group C2/m with 14 atoms in the primitive cell, and ended within 0.03 Å of a smaller cell in that group.", "The crystal lies 24 meV per atom above another structure of this formula, one from the Materials Project in space group C2/c."]}, "run_times": {"this_property": ["G₀W₀@r²SCAN quasiparticle energies with their ground state, 5 runs (7 atoms): from 9 s (6 k-points, 329 bands, 105 eV screening cutoff) to 44 s (6 k-points, 1,166 bands, 260 eV screening cutoff) on 4 vCPUs, summing to 1.7 min.", "G₀W₀@r²SCAN quasiparticle energies with their ground state (7 atoms, 72 k-points, 301 bands, 100 eV screening cutoff): 10 s on 16 vCPUs (AMD EPYC).", "r²SCAN+rVV10 single point with band energies, 2 runs (7 atoms, 80 k-points): 4 s (bands at 2 k-points) and 20 s (bands at 28 k-points) on 4 vCPUs (AMD EPYC).", "r²SCAN single point, 2 runs (7 atoms): 6 s (80 k-points) and 12 s (384 k-points) on 4 vCPUs (AMD EPYC).", "r²SCAN single point with band energies, 4 runs (7 atoms, 80 k-points): from 4 s (bands at 1 k-point) to 12 s (bands at 140 k-points) on 4 vCPUs, summing to 29 s.", "r²SCAN+SOC single point with band energies (7 atoms, 80 k-points, with a search for the band edges over many further k-points): 23 s on 4 vCPUs (AMD EPYC 9R45).", "Together these used 16 vCPU-minutes."]}}